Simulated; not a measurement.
{"what": "Modifying a surface, as before an etch: added HF, on bare β-Si₃N₄(10-10)", "coverage": "9 HF molecules in the cell, which is 6.8 per nm², or 3/2 for each (1×1) cell of the unreconstructed face", "series": "The coverage changes, through 1, 2, 3, 4, 6 and 9 in the cell.", "method": "Plane-wave PAW DFT in our DFT code, with a smooth cutoff centred on 570 eV, a Γ-centred 2×2 mesh, a dipole correction, and Gaussian smearing of 0.02 eV, extrapolated to zero. Slabs and gases were relaxed in r²SCAN+rVV10. RPBE, rev-vdW-DF2 and HSE06 are single points on the r²SCAN+rVV10 structures and lattice, and of those only rev-vdW-DF2 has dispersion. The cell keeps the untreated lattice, so a modified layer can be strained. Energies have no zero-point, thermal or spin–orbit terms, and none is a barrier. Each slab's energy had a search for lower electronic states, spin-polarised ones included (a lighter one in HSE06). Each gas is the lowest of a few shapes, in each functional's own lowest spin, which needn't be the measured ground state.", "starting_surface": "H₁₂N₄₈Si₃₆, over 132.4 Å². The slab was cut from the bulk crystal, with six planes of Si. Its lowest layers are held at the bulk's places, and their cut bonds are capped with H. Its top was annealed with the learned potential PET-MAD-S 1.6, and r²SCAN+rVV10 then chose among several forms. This is the cleaved face, on which half of the threefold Si atoms have sunk towards a fourth N. It has states in the gap.", "search": "Basin hopping with short anneals, on the learned potentials PET-MAD-XS and PET-MAD-S (1.6), which have no spin, tried 20,676 structures, with the added atoms on the surface, in its bonds and beneath it. From the lowest, 400 more were tried on another learned potential. The lowest structures with other added elements were also tried here, first on a learned potential. The surface's own atoms could move, but none was added or lost. A structure didn't count if a molecule had come off (but for a hydride that hydrogen bonds hold), if two like added atoms had bonded, if one lay among the held atoms, or if it stood over 6 Å above the starting top. DFT calculated 20 of them and relaxed 11, with PET-MAD-S choosing the optimiser's steps. The lowest in this cell needn't be the real surface's form, nor one that it can reach.", "known_errors": "This surface's values haven't been checked against measurements. On elemental metals, r²SCAN+rVV10 overbound 14 measured adatoms by a mean 12% of their bonds (0.41 eV), and RPBE erred by 5%. Against nine measured enthalpies of reactions among main-group gases, the bare electronic energies were off by a mean 2% (0.16 eV) in r²SCAN+rVV10, 8% in RPBE, 5% in rev-vdW-DF2 and 2% in HSE06. Against four of tungsten's fluorides, which also lack spin–orbit coupling, r²SCAN+rVV10 overbound by a mean 7% (0.9 eV). Removal energies haven't been checked against measurements, and aren't etch rates. They can jump by several eV between coverages, with how well the hole heals. Of about 1,600 whose remaining atoms another calculation also reached, a fifth were over 10% lower with the rest in its lowest known form. RPBE's removal energies can be far below the others'. In one test each on Si, TiN and HfO₂, relaxing the slabs in RPBE at its own volume raised them by 1, 5 and 19% (up to 0.65 eV), which closed under a fifth of that difference. A second search, twice as hard and from another seed, ended over 0.05 eV a cell above or below the first in 3 of 78 plain overlayers, and in 33 of 76 rebuilt layers. Those 33 differed by a median 3% of the mean reaction energy (0.04 eV), and four by over 10%. On the same structures and one k-point, VASP differed from our DFT code by a mean 0.7% in both 173 reaction energies (0.01 eV) and 100 removal energies (0.03 eV). Lower structures can still have been missed. A rebuilt layer's shift of levels depends on the structure that its search ended in, which all the methods share. In 76 such layers a second search moved it by a mean 22% (0.24 eV) in r²SCAN+rVV10, and by up to 2 eV, with a change of sign. It moved 78 plain overlayers' shifts by a mean 4%, and seven of those by 0.05 to 0.5 eV.", "lowest_structure_in_r²SCAN+rVV10": "Back bonds broken in the cell: 6. Added atoms that lie beneath a neighbour, other than H on N, O or a halogen: 1. Atoms other than H, N, O, S and halogens that lie over 1.2 Å from the starting places that they best match: 1 Si (up to 1.8 Å; 1 lifted by over 1.5 Å, and at most 1.7). Still whole: 0 of the 9 HF. Formed, and still on the surface: 1 NH₃.", "reaction_energies_eV (negative is downhill)": [{"reaction": "HF(g) → HF(surface, split or whole)", "mean_from_the_starting_surface": {"r²SCAN+rVV10": -3.46, "RPBE": -2.87, "rev-vdW-DF2": -3.19, "HSE06": -3.25}, "methods_on_its_sign": "they agree", "mean_from_6_to_9_in_the_cell": {"r²SCAN+rVV10": -0.99, "RPBE": -0.51, "rev-vdW-DF2": -0.85, "HSE06": -0.69}}], "taking_off_an_atom": {"about": "The energy to take one atom of the surface into the gas, alone or with ligands from within 5 Å. PET-MAD-S ranked up to 12 unlike atoms that have enough within that reach, mostly with only their own and the nearest others, and DFT relaxed what the easiest of those left behind. That had no further search, so each value is an upper bound on its reaction's energy in this cell. A lone atom was taken from a modified site. Bonds and moves are net changes, since a like atom can drop into the hole. Only these products were tried.", "from_this_surface": [{"leaves_as": "SiF₄(g)", "its_unpaired_electrons_in_r²SCAN+rVV10": 0, "energy_eV": {"r²SCAN+rVV10": 5.65, "RPBE": 3.97, "rev-vdW-DF2": 5.18, "HSE06": 4.95}, "methods_on_the_sign": "they agree", "bonds_cut": {"Si–N": 3, "Si–F": 3}, "net_bonds_gained_by_the_rest": {"Si–N": 2}, "its_ligands": "It had 1 of its 4 ligands, and took 3 from other atoms.", "atoms_tried": 7, "largest_move_of_the_rest_Å": 1.17}, {"leaves_as": "NH₃(g)", "its_unpaired_electrons_in_r²SCAN+rVV10": 0, "energy_eV": {"r²SCAN+rVV10": 0.58, "RPBE": 0.23, "rev-vdW-DF2": 0.55, "HSE06": 0.39}, "methods_on_the_sign": "they agree", "its_ligands": "It had 3 of its 3 ligands already.", "atoms_tried": 12, "largest_move_of_the_rest_Å": 0.35}]}, "the_modified_layer": {"about": "All in r²SCAN+rVV10, as means over each group. For the surface's own atoms, two numbers are the values before and after the modification. Bonds are judged by distance. A back bond joins two of the starting surface's atoms, other than H and terminal groups, and counts as broken once it's 25% longer or another atom has gone into it. ICOHP (more negative for a stronger covalent bond, and not a bond energy) and the bond order ICOBI come from our DFT code's own, still provisional projection, and compare only between bonds of the same elements. Bader's charges are left out where their basins are in doubt. Löwdin's depend on the projection, and show only trends.", "added_atoms": [{"atoms": "8 F, bonded to 1 Si", "height_over_those_Å": 1.36, "Bader_charge_e": -0.88, "Löwdin_charge_e": -0.48, "F–Si": {"length_Å": 1.59, "ICOHP_eV": -8.76, "ICOBI": 0.65}}, {"atoms": "1 F, bonded to 1 Si, with at least one of those over 0.6 Å above it", "height_over_those_Å": -0.83, "Bader_charge_e": -0.9, "Löwdin_charge_e": -0.48, "F–Si": {"length_Å": 1.601, "ICOHP_eV": -8.29, "ICOBI": 0.58}}, {"atoms": "9 H, bonded to 1 N", "height_over_those_Å": 0.76, "Bader_charge_e": 0.41, "Löwdin_charge_e": 0.34, "H–N": {"length_Å": 1.014, "ICOHP_eV": -8.8, "ICOBI": 0.86}}], "lowest_and_highest_added_atom_over_the_starting_top_Å": [-1.96, 3.37], "mean_distance_to_the_nearest_like_added_atom_Å": {"F": 3.11, "H": 2.35}, "the_surface's_atoms": [{"atoms": "6 N, bonded to 1 H of the added atoms", "rise_Å": -0.01, "Bader_charge_e": [-2.3, -2.01], "change_of_Löwdin_charge_e": 0.03, "back_bonds_an_atom": {"before": 2.2, "kept": 2.0, "broken": 0.2}, "kept_back_bonds": {"to": "Si", "length_Å": [1.642, 1.705], "ICOHP_eV": [-10.08, -8.51], "ICOBI": [1.071, 0.82]}}, {"atoms": "1 lifted N, bonded to 3 H of the added atoms", "rise_Å": 2.69, "Bader_charge_e": [-2.28, -1.09], "change_of_Löwdin_charge_e": 0.19, "back_bonds_an_atom": {"before": 2.0, "kept": 0.0, "broken": 2.0}}, {"atoms": "7 Si, bonded to 1 F of the added atoms", "rise_Å": 0.45, "Bader_charge_e": [3.13, 3.26], "change_of_Löwdin_charge_e": 0.14, "back_bonds_an_atom": {"before": 3.6, "kept": 3.0, "broken": 0.6}, "kept_back_bonds": {"to": "N", "length_Å": [1.698, 1.72], "ICOHP_eV": [-8.71, -8.4], "ICOBI": [0.889, 0.81]}}, {"atoms": "1 lifted Si, bonded to 2 F of the added atoms", "rise_Å": 1.68, "Bader_charge_e": [3.11, 3.3], "change_of_Löwdin_charge_e": 0.29, "back_bonds_an_atom": {"before": 4.0, "kept": 2.0, "broken": 2.0}, "kept_back_bonds": {"to": "N", "length_Å": [1.694, 1.728], "ICOHP_eV": [-8.42, -8.32], "ICOBI": [0.833, 0.809]}}], "broken_back_bonds_in_the_cell": 6, "held_by_hydrogen_bonds_alone": {"NH₃": 1}}, "levels_eV": {"about": "The edges are the highest filled and lowest empty levels on the mesh, from the vacuum over the top face. The whole slab's are often states of its untreated back, so the upper half's take only levels with a third or more of their weight above about the starting slab's middle, and can jump by 1 eV or more as a level crosses that share. They are a thin slab's, which may be surface states, and aren't the bulk's ionisation energy or electron affinity.", "edges": {"r²SCAN+rVV10": {"before": {"whole_slab": [-5.14, -3.24], "upper_half": [-5.14, -3.24]}, "after": {"whole_slab": [-6.22, -1.36], "upper_half": [-6.22, -1.33]}}, "HSE06": {"before": {"whole_slab": [-5.7, -2.94], "upper_half": [-5.7, -2.94]}, "after": {"whole_slab": [-6.93, -1.36], "upper_half": [-6.93, -1.15]}}}, "rise_of_the_vacuum_level_over_the_held_atoms'_potential": {"r²SCAN+rVV10": -0.64, "RPBE": -0.56, "rev-vdW-DF2": -0.63, "HSE06": -0.59}}, "other_structures": {"others_that_r²SCAN+rVV10_relaxed_to_within_0.01_to_0.2_eV_a_cell": 1}, "structure": {"about": "Relaxed in r²SCAN+rVV10, in Cartesian Å, and without its 12 deepest atoms.", "cell": [[11.558, 0.0, 0.0], [-1.572, 11.451, 0.0], [0.0, 0.0, 26.0]], "added": ["H 10.08 6.30 11.75", "H 9.85 4.76 11.30", "H 8.62 5.79 11.27", "F -1.08 10.92 10.53", "F 9.90 1.48 10.47", "F 2.20 1.26 10.46", "F 7.75 3.39 10.41", "F 1.17 9.12 10.41", "F 5.60 5.31 10.40", "F 3.40 7.21 10.40", "H 4.11 1.40 9.29", "H 4.80 10.88 9.28", "H 1.87 3.37 9.27", "H 9.34 6.75 9.26", "H -0.50 5.38 9.25", "H 9.00 9.64 9.12", "F 6.84 8.92 8.28", "F 11.32 0.18 6.42"], "others": ["N 9.61 5.71 11.07", "Si 1.30 0.35 9.50", "Si 10.15 1.70 8.92", "Si 7.91 3.53 8.83", "Si 1.30 9.29 8.83", "Si 5.71 5.43 8.82", "Si 3.51 7.36 8.82", "N 0.27 1.43 8.63", "N 0.82 10.92 8.50", "N 9.57 3.25 8.48", "N 2.95 8.94 8.41", "N 7.33 5.08 8.39", "N 5.13 6.99 8.38", "N 9.15 7.12 8.32", "N -0.19 5.30 8.29", "N 4.24 1.45 8.29", "N 4.91 10.95 8.28", "N 2.03 3.40 8.28", "N 9.50 9.83 8.25", "N 0.28 8.09 8.13", "N 4.69 4.25 8.12", "N 6.91 2.33 8.12", "N 2.49 6.18 8.11", "N 9.18 0.55 8.05", "Si 10.16 8.34 7.69", "Si 0.84 6.50 7.67", "Si 5.25 2.67 7.66", "Si 3.05 4.60 7.66", "Si 7.48 0.74 7.66", "Si 1.09 2.34 7.33", "Si 3.88 9.95 7.33", "Si 10.45 4.23 7.33", "Si 3.28 0.43 7.32", "Si 8.24 6.10 7.32", "Si 6.02 7.98 7.28", "Si 8.61 10.87 7.25", "N -0.08 3.19 6.38", "N 2.73 10.84 6.37", "N 7.11 7.02 6.37", "N 2.15 1.34 6.37", "N 4.91 8.92 6.36", "N 9.28 5.08 6.36", "N 10.06 8.25 5.96", "N 5.08 2.52 5.94", "N 0.69 6.33 5.94", "N 7.26 0.60 5.94", "N 2.89 4.43 5.94", "N 7.82 10.10 5.94", "Si 6.14 1.52 5.00", "Si 6.75 11.06 5.00", "Si 3.95 3.42 5.00", "Si 8.94 9.15 5.00", "Si -0.43 7.24 5.00", "Si 1.76 5.33 5.00", "Si 2.61 10.73 4.63", "Si 4.80 8.82 4.63", "Si 2.00 1.19 4.63", "Si 6.99 6.91 4.63", "Si 9.18 5.00 4.63", "Si -0.19 3.10 4.63", "N 3.16 9.15 4.18", "N 5.35 7.24 4.18", "N 0.97 11.05 4.18", "N 7.54 5.33 4.18", "N 9.72 3.42 4.18", "N 0.35 1.51 4.18", "N 7.06 2.57 3.98", "N 9.25 0.66 3.98", "N 4.87 4.48 3.98", "N 9.86 10.21 3.98", "N 0.49 8.30 3.98", "N 2.68 6.39 3.98", "N 5.23 0.48 3.96", "N 5.85 10.02 3.96", "N 3.04 2.39 3.96", "N 8.04 8.11 3.96", "N 10.23 6.20 3.96", "N 0.86 4.29 3.96", "Si 8.68 2.23 3.48", "Si 10.87 0.32 3.48", "Si 6.49 4.13 3.48", "Si -0.07 9.86 3.48", "Si 2.12 7.95 3.48", "Si 4.31 6.04 3.48"]}, "run_times": ["r²SCAN+rVV10 relaxation of the starting surface in our DFT code, with other functionals' single points (96 atoms): 328 s on 16 vCPUs (AMD EPYC).", "r²SCAN+rVV10 relaxations of a gas in our DFT code, with other functionals' single points, 3 runs (2 to 5 atoms): 56 to 1,851 s each on 8 vCPUs (AMD EPYC).", "relaxations with the treatment undone, on the learned potential PET-MAD-S (1.6): 36 s on 16 vCPUs (AMD EPYC).", "HSE06 single points in our DFT code, from r²SCAN+rVV10's states (96 atoms): 635 s on 32 vCPUs (Intel Xeon).", "basin hopping on the learned potentials PET-MAD-XS and PET-MAD-S (1.6), 2 runs (114 atoms): 2,618 to 3,386 s each on 16 vCPUs (AMD EPYC, Intel Xeon).", "random changes to structures, with no calculation, 2 runs: 7 to 8 s each on 4 vCPUs (AMD EPYC).", "relaxations with a learned potential, and not DFT, 5 runs (114 atoms): 2 to 25 s each on one shared H100.", "r²SCAN+rVV10 relaxations of a coverage's candidates in our DFT code, with other functionals' single points (114 atoms): 1,702 s on 16 vCPUs (AMD EPYC).", "r²SCAN+rVV10 relaxations of the surfaces that products leave behind, in our DFT code, with other functionals' single points (109 atoms): 1,104 s on 16 vCPUs (AMD EPYC).", "HSE06 single points in our DFT code, from r²SCAN+rVV10's states (114 atoms): 58 s on one H100."]}